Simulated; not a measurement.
{"fragment": "Cl", "formula": "Cl", "covered_by": "N*, 12 in the cell, or 9.7 a nm²", "face": "tetragonal MoSi₂(112)", "about": "Part of a network of reactions for the thermal atomic layer deposition of MoSi2 on itself. The slab was cut from the crystal at rev-vdW-DF2's lattice (a = 3.215, c = 7.867 Å), and is 8.3 Å thick, with its lowest 57% of atoms held and Si outermost. In rev-vdW-DF2 it had the lowest surface energy of 19 endings of 9 low-index faces that aren't polar, each in its smallest cell, at chemical potentials midway between those of the film's equilibria with its two neighbouring solids. In rev-vdW-DF2's tests of this slab with Cl, CO and an adatom, a finer k-mesh than the energies' moved an energy of adsorption by up to 0.02 eV (1.8%), a wider cell (where the site was the same) by 0.03 eV (2.3%), and more held layers by 0.09 eV (7.4%), where the percentages are of those energies' mean size. Its outer atoms shift off their symmetric places, in patterns that lie within 0.02 eV a cell of one another. The film is taken to be this form of the crystal, though it may grow in another, or be amorphous.", "method": "Plane-wave PAW DFT in our DFT code. rev-vdW-DF2 made the structures and vibrations, from starts that learned potentials proposed, and r²SCAN+rVV10, optB88-vdW and RPBE are single points on those structures. optB88-vdW is close kin to rev-vdW-DF2, so their agreement shows little. RPBE has no dispersion, so it binds large fragments too weakly, to the slab and to each other. A star marks what is adsorbed. Energies are electronic, with no zero-point energy unless they say so. PET-MAD ran with D3 dispersion. The slab is Mo24Si60, with its lowest 48 atoms held, in a cell of 1.24 nm² by 25 Å, with a dipole correction. Its k-mesh is 2×2 shifted for structures and 3×3 for energies, which are extrapolated from a Gaussian smearing of 0.2 eV. Each energy had a search for lower electronic states. rev-vdW-DF2's also tested for a magnet, and the other methods have spin only where it found one. In a bond or a structure the slab's atoms are marked (s) and the layer's (l), and z is from the slab's highest atom under the layer alone. Atoms count as bonded within 1.22 times the sum of their covalent radii plus 0.1 Å, and hollows of different stacking aren't told apart. Wavenumbers are with the slab held still, so by the reduced mass the stretch of a bond to one of its atoms is too low, by up to about half where that atom is much the lighter. The layer is held still too, so the stretch of a heavy atom's bond to one of its light atoms can be several times too low. The layer's copies are spectators, and whatever the equation names is added to them. Every structure has that same count, which stay whole on the slab but are arranged anew, and its energy is taken against the layer alone, as its own search arranged it, which needn't be the lowest way. What is added can squeeze the spectators into the rest of a small cell, which can cost more than on a wide face at this coverage. Only a metal atom that is added, bare or in a complex, may bond to spectators, and not if one of its ligands is their like. Any other bond to one counts as another species, and so as another step. Whether such a layer would form, or last at a process's temperature, isn't tested here.", "the_layer_alone_in_rev-vdW-DF2": {"copies_by_their_bonds": {"N to 1 Mo and 2 Si": 8, "N to 3 Si": 2, "N to 1 Mo and 3 Si": 1, "N to 2 Mo and 2 Si": 1}, "it_rebuilds_the_face": "It moves atoms of the slab by up to about 1.6 Å."}, "known_errors": ["Against 9 binding energies of H, O and small molecules on Ru, Rh and Ir, derived from measurements, the mean absolute error was 0.33 eV (29% of the mean size) in rev-vdW-DF2, 0.49 (43%) in r²SCAN+rVV10, 0.33 (29%) in optB88-vdW and 0.29 (25%) in RPBE. In rev-vdW-DF2, all of them were too strong. RPBE's error is mostly that of NH₃ and two alkanes, which it binds too weakly or not at all. In rev-vdW-DF2, 7 differences between them of over 0.2 eV (0.61 on average) were 25% off, and 100% had the right sign. So rev-vdW-DF2 missed our pass mark (0.2 eV and 25%, with differences under 50% off and 85% right in sign). Trends between faces are barely tested. No measured case had a halogen, a precursor or a large ligand, or was on Mo or a compound.", "That check is of clean faces. Among spectators only two values were checked, water's binding among O on Ru and CO's barrier to burning among O on Rh (with 0.44 of a layer, against the measured 0.5), and the mean absolute error was 0.18 eV (20% of the mean size) in rev-vdW-DF2, 0.33 (37%) in r²SCAN+rVV10, 0.18 (21%) in optB88-vdW and 0.27 (30%) in RPBE. These are too few for a pass.", "A lower arrangement may exist. A fragment that is no step's reactant has seldom had such a start.", "Of 161 random states and tops on covered faces, a search twice as long from another seed found one lower by over 0.1 eV for 29 (18%), by 1.12 eV at most, and only a higher one for 25. It found one for 1 of the 2 that had none.", "In 14 random cases with no spin in the narrower cells, VASP's r²SCAN+rVV10 gave the saddles' heights over their two ends within 0.008 eV of this program's on average (1.0% of their mean size), and 0.04 eV at worst."], "search": "The learned potential PET-MAD relaxed 68 starts, and then 48 changes to the lowest. Some were set aside, as one of the slab's atoms left its site (3 starts); two spectators came within bonding distance (3 starts); it bonded to a spectator (1 start). Another learned potential relaxed the lowest again. DFT relaxed 2 of the proposed structures.", "reaction": "Cl(g) → Cl*", "its_energy_eV": {"covered": {"rev-vdW-DF2": -4.13, "r²SCAN+rVV10": -4.24, "optB88-vdW": -4.21, "RPBE": -3.56, "range": "0.68 eV, 17% of their mean size (0.11 eV without RPBE)", "signs": "agree"}, "clean": {"rev-vdW-DF2": -3.78, "r²SCAN+rVV10": -3.88, "optB88-vdW": -3.77, "RPBE": -3.45}}, "rise_from_the_clean_face_eV": {"rev-vdW-DF2": -0.35, "r²SCAN+rVV10": -0.37, "optB88-vdW": -0.44, "RPBE": -0.11, "range": "0.33 eV, 104% of their mean size (0.09 eV without RPBE)", "signs": "agree"}, "in_rev-vdW-DF2": {"bonded": "Cl to 1 Si", "bonded_on_the_clean_face": "Cl to 1 Si", "bonds_to_the_slab_Å": {"Cl1–Si(s)": [2.06]}, "bader_charge_e": -0.75, "work_function_eV": {"the_layer_alone": 5.07, "with_it": 5.36}, "to_the_nearest_spectators_Å": ["Cl1–N(l) 3.11", "Cl1–N(l) 3.14", "Cl1–N(l) 3.15"], "structure_Å": "Cl1 0.00 0.00 2.41; Si(s) 0.44 -0.22 0.41; N(l) 0.81 -1.88 0.07; N(l) -0.89 0.39 -0.58; N(l) 1.74 0.72 -0.12"}, "notes_on_the_results": {"doubts": ["Cl*, with the layer, moves an atom of the slab by about 1.57 Å, so it doesn't simply lie on the face as that was cut."]}, "run_times": ["a search for a fragment's layers with the learned potential PET-MAD (102 atoms): 1,936 s on 16 vCPUs (AMD EPYC).", "anneals by molecular dynamics, and relaxations with a learned potential, and not DFT (96 atoms): 38 s on one shared H100.", "relaxations with a learned potential, and not DFT, 2 runs (96 to 97 atoms): 1 to 2 s each on one shared H100.", "rev-vdW-DF2 relaxation of a slab in our DFT code, 7 runs (96 to 97 atoms): 84 to 144 s each on 16 vCPUs (AMD EPYC).", "rev-vdW-DF2 single point on a slab in our DFT code, with a search for lower electronic states, 4 runs (96 to 97 atoms): 29 to 261 s each on 16 vCPUs (AMD EPYC).", "a search for a fragment's poses with the learned potential PET-MAD (85 atoms): 50 s on 16 vCPUs (AMD EPYC).", "a search for a fragment's poses among spectators with the learned potential PET-MAD (97 atoms): 517 s on 16 vCPUs (AMD EPYC).", "r²SCAN+rVV10 single point on a slab in our DFT code, with a search for lower electronic states, 2 runs (96 to 97 atoms): 183 to 255 s each on 16 vCPUs (AMD EPYC, Intel Xeon).", "optB88-vdW single point on a slab in our DFT code, with a search for lower electronic states, 2 runs (96 to 97 atoms): 52 to 136 s each on 16 vCPUs (AMD EPYC, Intel Xeon).", "RPBE single point on a slab in our DFT code, with a search for lower electronic states, 2 runs (96 to 97 atoms): 45 to 49 s each on 16 vCPUs (AMD EPYC).", "rev-vdW-DF2 force constants of an adsorbate by finite differences in our DFT code (97 atoms): 192 s on 16 vCPUs (Intel Xeon)."]}